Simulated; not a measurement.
{"material": "amorphous C₉₂H₈ at 3.156 g/cm³", "family": "covalent amorphous films", "design": {"base": "C", "second": "H", "second_percent": 8, "third": null, "third_percent": 0, "fourth": null, "fourth_percent": 0, "packing": 95}, "nominal_atomic_percent": {"C": 92.0, "H": 8.0}, "method": "One cell of this glass, which learned potentials quenched from the melt and DFT then relaxed. One cell's values scatter about the glass's. Springs hindered gas molecules from forming while it was hot, and where there is Si they also hinder any O from bonding to C or H. The density is an input. So fast a quench leaves far more dangling bonds than a real film has, and the composition may really crystallise or unmix. VASP then calculated the cells in r²SCAN+rVV10 at one k-point, without spin. A cell counts as relaxed if no force is over 0.15 eV/Å. A learned potential proposes how the ions follow a strain or a field, and directions in which it slides are pinned. That can leave one cell's modulus a fifth too high. The moduli are Voigt's averages, an upper bound. Neighbours are counted within 0.4 Å of the sum of their covalent radii but not across four-membered rings, and their means are over the atoms other than hydrogen. The mean bond length averages each kind of bond's median, and leaves out bonds to hydrogen. The formation energy is from the elements' crystals and molecules, whose runs had their own cutoff and k-meshes, with no correction. The electrons' responses are plain r²SCAN's. The spectrum is of independent electrons on a finer mesh, with the empty bands raised by HSE06's shift. The index is at 633 nm, from ε∞ in a finite field, with that spectrum's dispersion. A defect's absorption can pull a cell's index below √ε∞.", "check_against_measurements": {"summary": "Against measurements on deposited films, at their measured densities, this method's mean error, and its root-mean-square error in a change, were: Young's modulus 15% high and 31% (9 cases, and 4 with no value); index 31% high and 76% (10 cases, and 7 with no value); dielectric constant κ 4% low and 23% (13 cases, and 1 with no value). Over amorphous materials of all sorts, they were 1% high and 2% for 50 bond lengths, and 1% high and 13% for 53 coordination numbers. The index did no better than predicting no change. No formation energy or thermal conductivity was compared.", "properties": {"Young's modulus": {"bar": "missed, with an error in a change of 31%, against a bar of 22% and 143% for predicting no change", "least_change_taken_as_resolved": "37%"}, "dielectric constant κ": {"bar": "missed, with an error in a change of 23%, against a bar of 15% and 40% for predicting no change", "least_change_taken_as_resolved": "27%"}, "mean bond length": {"bar": "missed, with an error in a change of 2.7% among films, against a bar of 2% and 22% for predicting no change", "least_change_taken_as_resolved": "4%"}, "mean coordination number": {"bar": "missed, with an error in a change of 13% (15% among films), against a bar of 10% and 69% for predicting no change", "least_change_taken_as_resolved": "17%"}}, "failed": {"refractive index": "an error in a change of 76%, against a bar of 3.5% and 18% for predicting no change"}}, "atoms_in_the_cell": {"C": 100, "H": 10}, "density_g_per_cm3": 3.156, "youngs_modulus_gpa": 768.802, "mean_coordination": 3.74, "mean_bond_length_angstrom": 1.51, "formation_energy_ev_per_atom": 0.513, "pressure_gpa": 20.165, "bulk_modulus_gpa": 393.387, "shear_modulus_gpa": 327.35, "hse06_gap_between_levels_at_gamma_ev": 0.507, "failures": ["It gave no response to a field. Its ε∞ was very uneven or far too large, as a level in the gap can make it, and is left out."], "structure_from_the_learned_potential": {"cubic_cell_side_angstrom": 8.605, "positions_angstrom": {"C": [[3.956, 1.521, 5.206], [3.418, 4.912, 3.326], [3.274, 6.605, 8.167], [0.716, 0.404, 6.688], [7.992, 2.277, 3.46], [1.312, 1.473, 2.158], [5.259, 3.244, 2.527], [1.306, 2.658, 1.105], [8.548, 8.516, 4.05], [2.424, 4.035, 3.035], [3.55, 0.687, 8.245], [5.898, 0.105, 7.204], [3.007, 1.934, 7.625], [6.194, 5.312, 1.59], [4.729, 5.609, 1.349], [5.485, 7.577, 6.21], [5.653, 1.592, 0.798], [3.626, 7.225, 4.549], [7.479, 0.445, 1.891], [8.522, 6.211, 4.909], [5.928, 6.746, 3.675], [7.139, 2.021, 7.194], [7.305, 3.252, 4.485], [2.905, 1.553, 6.127], [6.375, 5.392, 5.74], [5.068, 5.0, 6.629], [4.798, 3.218, 3.911], [7.758, 1.214, 8.236], [6.534, 3.986, 2.383], [1.659, 0.844, 5.699], [2.29, 6.903, 4.271], [7.392, 3.428, 7.202], [7.047, 6.097, 7.897], [4.95, 3.923, 7.595], [7.522, 7.353, 8.576], [6.714, 7.749, 1.304], [2.466, 4.243, 7.475], [8.188, 8.321, 6.436], [1.654, 4.018, 1.81], [7.871, 7.655, 5.115], [7.619, 2.887, 2.06], [5.87, 2.847, 4.848], [0.403, 0.239, 1.789], [5.054, 0.492, 8.541], [8.333, 5.443, 3.598], [0.371, 5.928, 1.129], [6.143, 1.364, 6.561], [4.484, 7.087, 3.332], [1.071, 0.813, 4.466], [0.765, 3.189, 6.0], [8.015, 3.766, 5.726], [1.159, 3.455, 7.444], [8.301, 6.406, 2.448], [2.205, 2.933, 3.966], [7.444, 0.827, 3.453], [2.214, 5.483, 8.281], [4.022, 4.789, 5.661], [1.778, 6.774, 6.474], [0.428, 7.114, 0.14], [1.063, 1.966, 3.548], [3.059, 7.349, 0.797], [7.041, 4.522, 3.681], [3.616, 2.197, 3.905], [1.53, 2.223, 8.24], [6.829, 4.972, 0.317], [8.554, 4.179, 7.846], [5.369, 7.887, 0.657], [8.338, 5.515, 7.204], [6.79, 6.602, 2.274], [4.48, 4.623, 4.304], [0.176, 3.565, 1.491], [2.681, 0.939, 1.95], [4.054, 7.371, 5.84], [3.744, 1.559, 2.521], [0.995, 6.295, 7.589], [2.812, 4.319, 6.027], [3.635, 3.339, 7.971], [4.505, 6.799, 0.49], [7.893, 5.234, 5.848], [4.961, 1.959, 1.905], [2.571, 6.483, 1.863], [5.915, 5.357, 4.316], [8.29, 4.636, 0.598], [1.958, 3.519, 5.276], [3.087, 7.097, 6.806], [1.896, 7.283, 2.942], [2.653, 0.12, 0.72], [6.131, 0.519, 4.231], [0.486, 7.707, 2.815], [1.053, 8.498, 0.476], [7.302, 8.457, 7.651], [1.777, 5.385, 1.152], [6.242, 3.831, 8.122], [6.353, 7.753, 4.814], [0.659, 0.994, 8.06], [7.138, 1.619, 1.032], [1.358, 6.55, 5.2], [5.517, 1.511, 5.279], [3.827, 5.988, 2.495], [5.943, 6.264, 6.806]], "H": [[3.626, 3.246, 0.454], [4.291, 4.786, 0.819], [4.489, 3.793, 2.008], [2.444, 8.271, 2.854], [0.507, 2.154, 5.896], [5.653, 3.383, 5.75], [0.592, 4.797, 3.577], [3.365, 8.586, 7.437], [5.371, 0.467, 3.476], [4.458, 7.989, 2.725]]}}, "structure_relaxed_by_dft": {"cubic_cell_side_angstrom": 8.605, "positions_angstrom": {"C": [[3.973, 1.525, 5.225], [3.427, 4.894, 3.327], [3.265, 6.601, 8.171], [0.73, 0.385, 6.678], [7.996, 2.285, 3.456], [1.302, 1.472, 2.158], [5.27, 3.226, 2.535], [1.311, 2.658, 1.104], [8.547, 8.514, 4.048], [2.422, 4.04, 3.04], [3.554, 0.687, 8.243], [5.908, 0.109, 7.197], [2.999, 1.937, 7.637], [6.191, 5.305, 1.58], [4.727, 5.591, 1.343], [5.491, 7.591, 6.199], [5.662, 1.566, 0.819], [3.624, 7.225, 4.545], [7.473, 0.446, 1.89], [8.508, 6.222, 4.913], [5.922, 6.752, 3.675], [7.147, 2.031, 7.207], [7.309, 3.26, 4.476], [2.909, 1.576, 6.127], [6.366, 5.382, 5.746], [5.088, 5.053, 6.646], [4.804, 3.212, 3.922], [7.767, 1.224, 8.24], [6.531, 3.985, 2.378], [1.678, 0.837, 5.682], [2.284, 6.902, 4.276], [7.416, 3.428, 7.178], [7.047, 6.11, 7.892], [4.937, 3.874, 7.543], [7.516, 7.358, 8.577], [6.709, 7.753, 1.298], [2.463, 4.243, 7.487], [8.191, 8.317, 6.434], [1.638, 4.015, 1.819], [7.859, 7.66, 5.119], [7.612, 2.884, 2.043], [5.886, 2.852, 4.86], [0.399, 0.24, 1.79], [5.055, 0.486, 8.556], [8.322, 5.455, 3.602], [0.366, 5.932, 1.138], [6.146, 1.371, 6.569], [4.485, 7.093, 3.324], [1.076, 0.807, 4.456], [0.767, 3.189, 6.013], [8.019, 3.779, 5.721], [1.16, 3.456, 7.448], [8.293, 6.413, 2.451], [2.213, 2.93, 3.964], [7.44, 0.828, 3.447], [2.203, 5.483, 8.287], [4.047, 4.775, 5.689], [1.767, 6.774, 6.474], [0.421, 7.116, 0.141], [1.051, 1.971, 3.543], [3.07, 7.342, 0.807], [7.039, 4.529, 3.674], [3.604, 2.196, 3.901], [1.531, 2.217, 8.238], [6.815, 4.975, 0.288], [8.56, 4.185, 7.846], [5.352, 7.874, 0.648], [8.339, 5.52, 7.204], [6.784, 6.603, 2.268], [4.49, 4.62, 4.315], [0.175, 3.564, 1.483], [2.675, 0.961, 1.939], [4.053, 7.38, 5.841], [3.733, 1.558, 2.522], [0.992, 6.293, 7.593], [2.802, 4.336, 6.039], [3.619, 3.33, 7.985], [4.502, 6.766, 0.465], [7.885, 5.247, 5.845], [4.974, 1.92, 1.921], [2.576, 6.47, 1.873], [5.916, 5.362, 4.314], [8.281, 4.643, 0.593], [1.98, 3.498, 5.297], [3.083, 7.076, 6.797], [1.901, 7.278, 2.938], [2.652, 0.116, 0.719], [6.126, 0.531, 4.233], [0.482, 7.704, 2.819], [1.053, 8.499, 0.472], [7.303, 8.463, 7.653], [1.773, 5.382, 1.161], [6.264, 3.821, 8.066], [6.344, 7.765, 4.817], [0.666, 0.991, 8.057], [7.147, 1.631, 1.035], [1.345, 6.549, 5.198], [5.526, 1.521, 5.286], [3.839, 5.978, 2.492], [5.931, 6.285, 6.814]], "H": [[3.604, 3.27, 0.473], [4.293, 4.758, 0.823], [4.5, 3.75, 1.997], [2.44, 8.239, 2.874], [0.483, 2.168, 5.922], [5.692, 3.393, 5.763], [0.582, 4.805, 3.59], [3.408, 8.595, 7.438], [5.357, 0.484, 3.482], [4.45, 7.993, 2.709]]}}, "run_times": ["melt and quenches on learned NEPs in LAMMPS, and an anneal on PET-MAD-S 1.6, 6 runs (103 to 110 atoms): 7,453 to 9,628 s each on 4 vCPUs (AMD EPYC).", "r²SCAN+rVV10 relaxation in VASP, 5 runs (103 to 110 atoms): 181 to 549 s each on 16 vCPUs (AMD EPYC, Intel Xeon).", "r²SCAN response to a field in VASP, with no result, 3 runs: 28 to 81 s each on 16 vCPUs (AMD EPYC, Intel Xeon).", "r²SCAN+rVV10 elastic constants in VASP, 5 runs (103 to 110 atoms): 610 to 928 s each on 16 vCPUs (AMD EPYC).", "HSE06 levels in VASP, 4 runs (103 to 110 atoms): 70 to 401 s each on 16 vCPUs (AMD EPYC, Intel Xeon).", "r²SCAN optical spectrum in VASP, 4 runs (103 to 110 atoms): 264 to 358 s each on 16 vCPUs (AMD EPYC, Intel Xeon).", "r²SCAN response to a field in VASP (110 atoms): 3,285 s on 16 vCPUs (AMD EPYC).", "r²SCAN+rVV10 force constants in VASP (110 atoms): 1,316 s on 16 vCPUs (AMD EPYC)."]}